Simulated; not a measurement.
{"formula": "CeGdO2S", "space_group": "P3m1", "property": "band gap", "method": {"name": "HSE06, without phonons or spin–orbit coupling", "program": "dft", "known_error": "We have no test on such magnets, and in our tests on 44 magnetic insulators of 3d metals HSE06 missed the measured gap by 0.7 eV on average."}, "notes": ["The least direct gap is taken within one spin.", "HSE06 with spin–orbit coupling isn't set up here for magnets.", "Spin–orbit coupling, which is left out, splits a partly filled f shell, and may change this gap markedly.", "The remaining notes are on the crystal's structure and ground state.", "r²SCAN leaves the 4f electron of trivalent Ce at the Fermi level, which can make an insulator a metal. A partly filled 4f shell has several states in r²SCAN, and a calculation can end in one that is up to 0.1 eV per atom above the lowest.", "r²SCAN can choose the wrong magnetic order, or give one to a crystal that really has none."], "caution": "The crystal's structure or ground state is in some doubt; see the notes after the results.", "structure": {"cell": {"a": 3.926, "c": 6.774}, "sites": [["Ce", "1a", 0, 0, 0], ["Gd", "1b", "1/3", "2/3", 0.4369], ["O", "1a", 0, 0, 0.3541], ["O", "1b", "1/3", "2/3", 0.0969], ["S", "1c", "2/3", "1/3", 0.7125]], "relaxed_in": "r²SCAN", "starting_structure": "a calculated one from the Open Quantum Materials Database"}, "values": {"band_gap_eV": 2.73, "gap_type": "between opposite spins", "valence_top_at": "Γ", "conduction_bottom_at": "K", "least_direct_gap_eV": 2.79, "least_direct_gap_at": "K", "band_gap_with_spin_orbit_eV": null}, "ground_state": {"method": "r²SCAN", "program": "dft", "energy_above_hull_meV_per_atom": 10, "band_gap_eV": 0.51, "magnetic_order": "ferrimagnetic", "kind_of_order_is_decided_in_this_method": false}, "notes_on_the_results": {"notes": ["The valence top is in the minority spin, and the conduction bottom in the other.", "The remaining notes are on the crystal's structure and ground state.", "The magnetic order is undecided, since the lowest states are too close to rank with confidence.", "The gap depends on the order: in r²SCAN and on the same k-points, another state, with opposed spins and no net moment, has a gap that is 0.13 eV wider."]}, "run_times": {"this_property": ["HSE06 single point with band energies (5 atoms, 81 k-points, bands at 4 k-points, spin-polarised): 82 s on 16 vCPUs (Intel Xeon)."]}}